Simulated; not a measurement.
{"series": "CH3CH2C(O)CHCCHC*, on the clean faces of conductors", "what_changes": "the face", "about": "These values are gathered from the members' own records, and the series may have further members that aren't given here. A pair of members is compared in the methods that have both. The methods disagree on it if two put it in opposite orders, each by more than any stated margin, and it's otherwise too close to tell if one is within that margin. Signs are counted likewise. A percentage is null where the mean size is within the margin. Agreement between methods doesn't show that they're right.", "quantities": [{"quantity": "the energy of 7 CH4(g) + H2O(g) → CH3CH2C(O)CHCCHC* + 11.5 H2(g), in eV", "methods_and_checks": ["Plane-wave PAW DFT. rev-vdW-DF2 made the structures and vibrations, from starts that learned potentials proposed, and r²SCAN+rVV10, optB88-vdW and RPBE are single points on those structures. optB88-vdW is close kin to rev-vdW-DF2, so their agreement shows little, and RPBE has no dispersion, so it binds large fragments too weakly. A star marks what is adsorbed. Each fragment is alone in its cell on a clean face, where a film that grows is crowded and rough. Energies are electronic, with no zero-point energy unless they say so. Against 9 binding energies of H, O and small molecules on Ru, Rh and Ir, derived from measurements, the mean absolute error was 0.33 eV (29% of the mean size) in rev-vdW-DF2, 0.49 (43%) in r²SCAN+rVV10, 0.33 (29%) in optB88-vdW and 0.29 (25%) in RPBE. In rev-vdW-DF2, all of them were too strong. RPBE's error is mostly that of NH₃ and two alkanes, which it binds too weakly or not at all. In rev-vdW-DF2, 7 differences between them of over 0.2 eV (0.61 on average) were 25% off, and 100% had the right sign. So rev-vdW-DF2 missed our pass mark (0.2 eV and 25%, with differences under 50% off and 85% right in sign). Trends between faces are barely tested. No measured case had a halogen, a precursor or a large ligand, or was on Mo or a compound."], "members": [{"member": "Ir(211)", "rev-vdW-DF2": 5.6, "r²SCAN+rVV10": 6.09, "optB88-vdW": 5.68, "RPBE": 8.15}, {"member": "Ru(0001)", "rev-vdW-DF2": 5.44, "r²SCAN+rVV10": 6.03, "optB88-vdW": 5.52, "RPBE": 8.35}], "agreement": {"margin": 0.05, "all methods but RPBE": {"on_each_member's_sign": {"agree": 2, "disagree": 0}, "on_each_pair's_order": {"agree": 1, "disagree": 0}}, "all methods": {"on_each_member's_sign": {"agree": 2, "disagree": 0}, "on_each_pair's_order": {"agree": 0, "disagree": 1}}, "r²SCAN+rVV10 against rev-vdW-DF2": {"on_each_member's_sign": {"agree": 2, "disagree": 0}, "on_each_pair's_order": {"agree": 1, "disagree": 0}, "mean_difference": 0.54, "mean_absolute_difference_as_percent_of_the_mean_size": 9.8, "mean_absolute_difference_in_changes_between_members_as_percent_of_their_mean_size": 62.5}, "optB88-vdW against rev-vdW-DF2": {"on_each_member's_sign": {"agree": 2, "disagree": 0}, "on_each_pair's_order": {"agree": 1, "disagree": 0}, "mean_difference": 0.08, "mean_absolute_difference_as_percent_of_the_mean_size": 1.4, "mean_absolute_difference_in_changes_between_members_as_percent_of_their_mean_size": 0.0}, "RPBE against rev-vdW-DF2": {"on_each_member's_sign": {"agree": 2, "disagree": 0}, "on_each_pair's_order": {"agree": 0, "disagree": 1}, "mean_difference": 2.73, "mean_absolute_difference_as_percent_of_the_mean_size": 49.5, "mean_absolute_difference_in_changes_between_members_as_percent_of_their_mean_size": 225.0}}}]}